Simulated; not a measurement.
{"material": "amorphous Mg₃₈Al₃₁Si₂₀Na₁₁ oxide", "nominal_atomic_percent": {"Al": 13.48, "Mg": 16.52, "Na": 4.78, "O": 56.52, "Si": 8.7}, "how_its_cells_were_made": "The learned potential PET-MAD-S 1.6 cooled 6 melts of about 99 atoms (starting temperature 3600 to 4100 K) at 79 to 91 K/ps, with its pressure corrected to DFT's, to 45% of their starting temperature, and then to 300 K in a few ps. VASP, in r²SCAN+rVV10 without spin, then relaxed each glass's atoms and volume at 0 K. Springs kept the hot anions from pairing. So fast a quench leaves more disorder than a real glass has, and the composition may really crystallise or unmix.", "cell": "Number 6 of 6. One cell's values scatter about the glass's.", "atoms_in_the_cell": {"Al": 14, "Mg": 16, "Na": 4, "O": 57, "Si": 9}, "structure": {"method": "A learned potential's quench, last relaxed in r²SCAN+rVV10 by our DFT code.", "cubic_cell_side_angstrom": 10.583, "positions_angstrom": {"Al": [[3.96, 7.55, 10.09], [8.25, 3.24, 1.49], [9.05, 1.21, 7.49], [4.57, 4.76, 9.09], [8.25, 7.22, 4.65], [5.81, 4.55, 3.36], [1.36, 7.18, 1.55], [10.41, 3.19, 9.74], [2.45, 9.4, 8.21], [6.75, 8.57, 0.78], [9.72, 6.06, 9.76], [4.29, 7.02, 7.08], [5.22, 4.2, 6.36], [6.01, 1.31, 6.19]], "Mg": [[0.73, 4.68, 1.42], [0.48, 9.23, 3.79], [7.8, 3.85, 8.35], [7.9, 2.98, 4.95], [9.45, 8.37, 1.3], [5.49, 2.7, 0.76], [6.51, 8.79, 6.07], [7.76, 6.8, 7.86], [1.7, 4.83, 7.63], [5.56, 9.46, 8.55], [3.06, 2.07, 7.34], [6.7, 5.83, 0.43], [3.5, 5.4, 1.57], [1.01, 10.36, 0.66], [3.59, 9.69, 5.85], [7.88, 0.45, 0.28]], "Na": [[8.85, 5.9, 2.37], [2.5, 2.07, 2.51], [2.3, 6.08, 4.82], [4.5, 10.54, 0.4]], "O": [[9.17, 5.75, 4.51], [1.66, 3.11, 6.47], [4.65, 5.93, 3.17], [1.28, 2.15, 9.78], [3.94, 5.4, 6.38], [5.45, 7.46, 0.4], [7.4, 2.34, 0.3], [6.57, 9.82, 10.15], [4.57, 8.65, 2.83], [2.37, 9.32, 4.22], [9.6, 0.13, 3.69], [9.0, 10.16, 8.07], [7.58, 1.93, 6.76], [2.93, 8.17, 7.03], [3.89, 6.35, 8.8], [5.03, 4.64, 0.21], [10.35, 1.16, 6.33], [7.92, 7.31, 0.96], [0.94, 9.41, 9.12], [5.74, 1.02, 1.89], [5.9, 4.38, 8.01], [3.1, 3.74, 8.78], [9.58, 9.85, 10.57], [9.48, 7.66, 8.94], [2.78, 10.41, 1.74], [4.8, 7.83, 5.26], [10.49, 6.48, 0.75], [8.58, 5.14, 7.06], [9.21, 8.32, 3.58], [7.79, 9.74, 1.92], [6.4, 1.7, 4.47], [7.16, 9.8, 4.56], [5.87, 7.69, 7.71], [4.12, 0.54, 3.92], [0.31, 4.81, 9.16], [3.75, 9.15, 9.41], [8.12, 7.76, 6.22], [2.72, 0.22, 7.24], [9.78, 3.74, 0.77], [4.77, 3.11, 2.95], [1.67, 5.86, 2.66], [9.23, 2.46, 8.72], [9.79, 3.54, 5.53], [0.7, 8.74, 1.91], [8.06, 5.43, 9.61], [7.11, 4.48, 2.11], [0.75, 2.1, 4.09], [8.84, 2.53, 3.05], [2.38, 3.84, 0.88], [0.26, 1.28, 1.68], [4.73, 2.5, 6.45], [6.78, 7.14, 3.65], [6.37, 4.36, 5.01], [0.6, 5.72, 6.3], [5.5, 10.34, 6.77], [3.93, 1.95, 10.4], [2.78, 7.01, 0.62]], "Si": [[9.73, 5.17, 5.94], [0.44, 2.45, 5.69], [9.88, 9.25, 9.07], [10.15, 1.56, 3.06], [8.26, 9.72, 3.48], [2.67, 2.89, 10.17], [3.41, 9.83, 3.07], [5.31, 1.55, 3.3], [5.19, 7.41, 3.74]]}}, "density": {"method": "The volume that VASP's r²SCAN+rVV10 gave after the learned potential's quench.", "known_error": "It was 4% from the measured density (root mean square) in 45 oxide glasses and dense films.", "g_per_cm3": 2.83}, "thermal_conductivity": {"method": "Calculated by the harmonic theory of Allen and Feldman, in r²SCAN+rVV10 without spin, by our plane-wave PAW DFT code. That relaxed the cell's atoms again at its volume, to 0.003 eV/Å, and found its force constants by perturbation theory, at 500 eV and Γ. They were interpolated to 4×4×4 wavevectors, with the long-ranged forces of the Born charges. A mode's diffusivity sums its couplings to the others by the heat flux, and we gave that sum's delta function a Gaussian's standard deviation of 1.4 meV, which is four spacings of the lower half of the modes. The modes have Bose–Einstein statistics, and the structure is frozen at every temperature. Anharmonicity, the long free paths of sound waves, any electrons' heat and a film's interfaces are left out.", "known_error": "It usually reads low, and it failed its check on films. For about 55 bulk oxide glasses at room temperature, it gave a median 0.8 of the measured value, and 0.65 to 1.1 for eight in ten. About a quarter of those were measured as diffusivities, which we multiplied by our own heat capacities. For 19 oxide and nitride films the median was 0.8 too, but that range was 0.5 to 1.6, and it predicted the changes between one laboratory's films no better than assuming none. In–Zn and In–Ga–Zn oxides read 0.45 to 0.75, and no oxide of Hf or Zr could be checked. Other temperatures are nearly unchecked, and the cold values can be much lower still, as Si₃N₄'s was at 100 K.", "at_300_k_w_per_m_k": 1.18, "along_x_y_and_z_at_300_k_w_per_m_k": [1.22, 1.24, 1.08], "by_temperature_w_per_m_k": {"100 K": 0.53, "150 K": 0.788, "200 K": 0.967, "250 K": 1.09, "300 K": 1.18, "400 K": 1.29, "500 K": 1.35, "600 K": 1.39}}, "dielectric_response": {"method": "Perturbation theory in r²SCAN+rVV10 by our DFT code, on a shifted 2×2×2 mesh, with the ions' part from the harmonic modes at Γ. One soft mode can dominate that part in a cell.", "known_error": "These weren't themselves checked against measurements. In 356 oxide cells both constants were a median 2% above those of a method in VASP, whose static constant erred by about 25% against measured oxides. That one was 1.6 to 1.8 times too high for five of nine films with much La or Zr, and only 0.4 to 0.6 of the four highest measured constants, those of Nb₂O₅, SrTa₂O₆, LaLuO₃ and a bismuth borate.", "electronic_dielectric_constant": 2.62, "static_dielectric_constant": 7.7, "mean_born_charges_e": {"Al": 2.56, "Mg": 2.0, "Na": 1.07, "O": -1.74, "Si": 3.0}}, "run_times": ["r²SCAN+rVV10 relaxation, perturbation theory with a field and Allen–Feldman sums in our DFT code (100 atoms): 376 s on 16 vCPUs (AMD EPYC)."]}